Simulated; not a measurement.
{"formula": "Si", "space_group": "Fd-3m", "property": "point defect", "of": {"defect": "Ce on Si's site"}, "method": {"name": "DD-RSH-CAM supercell at one k-point, with the atoms relaxed from where r²SCAN left them after a search in PBEsol, and corrected for its size, with r²SCAN's changes of energy in a larger supercell of 128 atoms", "program": "VASP 6.6.1, with our DFT code for the band gap and the permittivities, and pydefect 0.10.1 for the correction", "known_error": "Levels of a 4f shell weren't checked against measurement, but in r²SCAN Eu's lay 1.1 and 2.9 eV nearer the valence band, in two crystals, than an empirical model of spectra puts them; those tests had no larger supercell and no relaxation in the hybrid. This method failed a later check on impurities in Si. It missed 2 of 9 measured levels, and we allowed at most a fifth. With each missed one put at a band edge, it was off by 11% of the gap on average, and a guess of mid-gap by 25%. That leaves out 24 more, which it hadn't settled or hadn't been run for."}, "notes": ["VASP then relaxed the perfect cell and five of the defect's structures in DD-RSH-CAM, on the same lattice. The perfect cell's atoms hardly moved. The valence-band top is the perfect cell's highest level, moved by r²SCAN's step from its k-point to the true top, and the gap of 1.1 eV is DD-RSH-CAM's by our DFT code. DD-RSH-CAM's share of exact exchange falls from 100% at short range to 8% at long range, which is the inverse of the crystal's electronic permittivity, and is half way between at 0.4 Å.", "Where Ce has a partly filled d or f shell, its levels are less sure, since its starting structures and spins come from semilocal functionals, and a hybrid too can misplace such a shell. Spin–orbit coupling is left out, though it is strong in the f shell of Ce.", "Each charge's spin was chosen at a k-point that splits degenerate levels, and in PBEsol unless another came close there, so a higher one may be the true one. Only the nearest neighbours are listed, so longer bonds may be left out."], "caution": "Some of these results are doubtful; see the notes after them.", "values": {"host_band_gap_eV": 1.08}, "structure": {"origin_choice": 2, "cell": {"a": 5.444}, "sites": [["Si", "8a", 0.125, 0.125, 0.125]], "relaxed_in": "r²SCAN", "starting_structure": "a measured one from the Crystallography Open Database"}, "ground_state": {"method": "r²SCAN", "program": "our DFT code", "energy_above_hull_meV_per_atom": 0, "magnetic_order": "none"}, "notes_on_the_results": {"notes": ["Charges from +2 to −2 were calculated, in a supercell of 54 atoms whose images lie 11.5 Å apart. There, at one mean-value k-point, away from Γ, VASP relaxed 25 defect structures with PBEsol, and then, with r²SCAN, the best at each charge that the defect held. A relaxation stops, often at its first step in the second functional, once it is predicted to gain under 4 meV more in the first or 8 meV in the second, and that gain is counted. One that runs out of steps may have up to 50 meV left. The size correction (after Kumagai and Oba) uses a static permittivity of 11.7.", "With r²SCAN, VASP also relaxed the states that are stable or nearly so in a larger supercell, of 128 atoms whose images lie 15.4 Å apart, and corrected them likewise. That changed their energies by +0.39 eV at +2, +0.42 eV at +1, +0.41 eV at 0 and +0.29 eV at −1. DD-RSH-CAM wasn't run in that cell, and its energies at those charges are given the same changes. A still larger cell might move a level by up to as much again, either way.", "As the Fermi level rises through the gap, the defect's charge goes from +1 to 0, then −1. (+1/0) lies 0.79 eV above the valence-band top and 0.29 eV below the conduction-band bottom. (0/−1) lies 0.90 eV above the valence-band top and 0.18 eV below the conduction-band bottom.", "Counting from the valence-band top, the study from r²SCAN's energies, in HSE06's gap of 1.1 eV, has (+1/0) at 0.78 eV; (0/−1) at 0.90 eV. That puts (+1/0) 0.36 eV and (0/−1) 0.24 eV below HSE06's conduction-band bottom.", "At a charge of 0, with two unpaired electrons and 74% of the atoms' spin on one Ce, it has 6 Si at 2.78 to 3.16 Å, where Si had 4 Si at 2.36 Å, and lies 1.1 Å off the site, and one Si atom has moved 1.3 Å away from the defect's site. At a charge of −1, with one unpaired electron and 98% of the atoms' spin on one Ce, it has 6 Si at 2.77 to 3.15 Å, where Si had 4 Si at 2.36 Å, and lies 1.1 Å off the site, and one Si atom has moved 1.5 Å away from the defect's site. At a charge of +1, with one unpaired electron and 98% of the atoms' spin on one Ce, it has 8 Si at 2.74 to 3.31 Å, where Si had 4 Si at 2.36 Å, and lies 1.2 Å off the site, and one Si atom has moved 1.1 Å away from the defect's site.", "The defect's own relaxation in DD-RSH-CAM gained 0.06 eV at +2, 0.03 eV at +1, 0.03 eV at 0, 0.02 eV at −1 and 0.03 eV at −2.", "At a charge of 0 the defect can capture a hole from the valence-band top, which frees 0.79 eV. The atoms then move, by 8.1 amu^½ Å in mass-weighted distance, and give 0.16 eV to phonons, so the emission peaks at 0.63 eV. By the forces that set off that motion, the phonons' mean energy is 29 meV, and so the Huang–Rhys factor is 5.5. That makes the band 0.16 eV wide at half its height in the cold, and 0.23 eV at 300 K. The two states' parabolas cross 0.61 eV up, which is the classical barrier to capture without light. Any error in DD-RSH-CAM's gap passes into these energies. Stiff modes rule the phonons' mean energy, and far softer ones the atoms' motion, so that Huang–Rhys factor can't be trusted. This isn't the light of a transition within Ce's own d or f shells, which wasn't calculated. This hybrid's light wasn't checked against measurement.", "The charge 0 is stable by only 0.05 eV, which is within this method's error, so it may not be stable at all.", "The functionals r²SCAN, HSE06 and DD-RSH-CAM agree that this defect can turn positive (a donor level) or negative (an acceptor level), and that it is stable at a charge of +1, 0 and −1. A level counts here however deep it is, and needn't dope the crystal. Of the levels that can be compared, (+1/0) differs most: r²SCAN, HSE06 and DD-RSH-CAM put it 68%, 71% and 73% of the way up their gaps, and differ by 5% of the gap. These results aren't independent: each hybrid starts from r²SCAN's structures and spins and tries no other charge, and r²SCAN takes HSE06's band edges.", "Across a series of dopants on Si's site in this crystal, r²SCAN, HSE06 and DD-RSH-CAM agree on the trend of the levels that all three give as values. Among 11 dopants, 61 pairs of those levels have the same charges and lie at least 5% of the gap apart in some functional, and all three put 61 of these pairs in the same order. That leaves out any level that one of them doesn't settle, on which they may agree less. On whether a dopant can turn positive, negative, both or neither anywhere in the gap, they agree for 14 of the 19 whose stable charges all three give.", "The remaining notes are on the crystal's structure and ground state.", "At its size, the gap in r²SCAN is typically 20 to 40% too narrow, by our tests, and can be under half the real one."]}, "run_times": {"this_property": ["Our DFT code, r²SCAN DFPT permittivity and Born charges with their ground state (2 atoms, 7×7×7 k-mesh, 12×12×12 k-mesh for the density and further k-points of its own for the field's response): 10 s on 4 vCPUs (Intel Xeon).", "Our DFT code, RPA@r²SCAN dielectric matrix at one q-point with its ground state (2 atoms, 2×2×2 k-mesh, 362 empty bands, 150 eV screening cutoff): 2 s on 4 vCPUs (Intel Xeon).", "Our DFT code, DD-RSH-CAM single point (2 atoms, 7×7×7 k-mesh): 3 s on 16 vCPUs (Intel Xeon).", "Our DFT code, DD-RSH-CAM's screened stand-in single point with band energies (2 atoms, 7×7×7 k-mesh, bands at 3 k-points): 5 s on 16 vCPUs (Intel Xeon).", "Our DFT code, r²SCAN single point (2 atoms, 6×6×6 k-mesh): 5 s on 4 vCPUs (Intel Xeon).", "Our DFT code, HSE06 single point with band energies (2 atoms, 7×7×7 k-mesh, bands at 3 k-points): 4 s on 16 vCPUs (Intel Xeon).", "Our DFT code, r²SCAN single point with band energies (2 atoms, 432 k-points, bands at 4 k-points): 5 s on 4 vCPUs (Intel Xeon).", "Our DFT code, r²SCAN DFPT Γ-point phonons, permittivity and Born charges with their ground state (2 atoms, 7×7×7 k-mesh, 12×12×12 k-mesh for the density and further k-points of its own for the field's response): 14 s on 4 vCPUs (Intel Xeon).", "pydefect, finite-size charge corrections, 34 runs: 2 to 3 s each on 4 vCPUs, summing to 80 s.", "Its runs, timed or not, include those on the perfect crystal, and the semilocal search for the defect's structures."]}}